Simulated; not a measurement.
{"fragment": "MoHCl3", "formula": "MoHCl3", "face": "Mo(110)", "about": "Part of a network of reactions for the thermal atomic layer deposition of Mo on itself. The slab was cut from the crystal at rev-vdW-DF2's lattice (a = 3.149 Å), and is 6.7 Å thick, with its lowest 50% of atoms held. In rev-vdW-DF2's tests of this slab with Cl, CO and an adatom, a finer k-mesh than the energies' moved an energy of adsorption by up to 0.03 eV (1.5%), a wider cell (where the site was the same) by 0.02 eV (0.8%), and more held layers by 0.02 eV (0.9%), where the percentages are of those energies' mean size. ", "method": "Plane-wave PAW DFT. rev-vdW-DF2 made the structures and vibrations, from starts that learned potentials proposed, and r²SCAN+rVV10, optB88-vdW and RPBE are single points on those structures. optB88-vdW is close kin to rev-vdW-DF2, so their agreement shows little, and RPBE has no dispersion, so it binds large fragments too weakly. A star marks what is adsorbed. Each fragment is alone in its cell on a clean face, where a film that grows is crowded and rough. Energies are electronic, with no zero-point energy unless they say so. The slab is Mo64, with its lowest 32 atoms held, in a cell of 1.12 nm² by 22.5 Å, with a dipole correction. Its k-mesh is 2×2 shifted for structures and 3×3 for energies, which are extrapolated from a Gaussian smearing of 0.2 eV. Each energy had a search for lower electronic states. rev-vdW-DF2's also tested for a magnet, and the other methods have spin only where it found one. Free molecules and solids were relaxed in rev-vdW-DF2 too, in cells and meshes of their own, and each method has one cutoff for them and the slab. Atoms count as bonded within 1.22 times the sum of their covalent radii plus 0.1 Å, and hollows of different stacking aren't told apart. Wavenumbers are with the slab held still, so by the reduced mass the stretch of a bond to one of its atoms is too low, by up to about half where that atom is much the lighter.", "search": "The learned potential PET-MAD relaxed 112 starts, which were made by docking it at random sites. It then tried 64 changes to the lowest. Another learned potential relaxed 144 more starts. DFT relaxed 5 of the proposed structures.", "known_errors": ["Against 9 binding energies of H, O and small molecules on Ru, Rh and Ir, derived from measurements, the mean absolute error was 0.33 eV (29% of the mean size) in rev-vdW-DF2, 0.49 (43%) in r²SCAN+rVV10, 0.33 (29%) in optB88-vdW and 0.29 (25%) in RPBE. In rev-vdW-DF2, all of them were too strong. RPBE's error is mostly that of NH₃ and two alkanes, which it binds too weakly or not at all. In rev-vdW-DF2, 7 differences between them of over 0.2 eV (0.61 on average) were 25% off, and 100% had the right sign. So rev-vdW-DF2 missed our pass mark (0.2 eV and 25%, with differences under 50% off and 85% right in sign). Trends between faces are barely tested. No measured case had a halogen, a precursor or a large ligand, or was on Mo or a compound.", "In all 26 whole reactions that were checked against tabulated enthalpies (of metal halides, carbonyls and RuO₄), all four methods put the way from the gaseous precursor to the film too far uphill, by a mean 1.6 to 1.9 eV a molecule (47% to 57% of the mean size). Their spread doesn't show this error, and how it's shared among the steps is unknown.", "A random 75 early fragments were searched again, about three times as hard and from another seed. In rev-vdW-DF2 that found a state over 0.1 eV lower (3% of a mean formation energy) in 6 of them, by at most 0.8 eV. The larger ones among them had had about 50 to 65 starts on PET-MAD, where later ones have 112."], "first_starts_that_became_something_else_on_PET-MAD": {"MoHCl2* + Cl*": 45, "MoHCl* + 2 Cl*": 21, "MoCl2* + Cl* + H*": 3}, "formation_energy_eV": {"reaction": "Mo(solid) + 3 HCl(g) → MoHCl3* + H2(g)", "rev-vdW-DF2": -5.03, "r²SCAN+rVV10": -5.5, "optB88-vdW": -5.22, "RPBE": -3.59, "range": "1.91 eV, 40% of their mean size (0.47 eV without RPBE)", "signs": "agree"}, "in_rev-vdW-DF2": {"bonded": "Mo to 4 Mo; Cl to 3 Mo; Cl to 1 Mo (×2); H to 1 Mo", "bonds_to_the_slab_Å": {"Mo1–Mo(s)": [2.39, 2.47, 3.23, 3.24], "Cl2–Mo(s)": [2.51, 2.67, 2.7], "Cl3–Mo(s)": [2.5], "Cl4–Mo(s)": [2.52], "H5–Mo(s)": [1.89]}, "own_bonds_Å": {"Mo1–Cl2": 2.8, "Mo1–Cl3": 2.43, "Mo1–Cl4": 2.43, "Mo1–H5": 1.86}, "bader_charge_e": -1.37, "bader_charges_e": {"Mo1": 0.76, "Cl2": -0.6, "Cl3": -0.58, "Cl4": -0.59, "H5": -0.36}, "work_function_eV": {"clean": 4.84, "with_it": 4.7}, "d_band_centre_of_the_bonded_atoms_when_clean_eV": -0.21, "largest_move_of_a_slab_atom_Å": 0.14, "wavenumbers_cm-1": "62 73 77 104 130 152 177 188 212 231 268 299 419 1024 1405", "poses_and_their_eV_above_it_on_the_structures_mesh": [["Mo to 3 Mo; Cl to 3 Mo (×2); Cl to 2 Mo; H to 1 Mo", -0.08], ["Mo to 4 Mo; Cl to 3 Mo; Cl to 1 Mo (×2); H to 1 Mo", 0.0]], "structure_Å": "Mo1 0.00 0.00 2.02; Cl2 -1.69 2.23 2.05; Cl3 -2.05 -1.16 2.62; Cl4 2.01 1.23 2.64; H5 0.90 -1.62 1.87; Mo(s) -2.32 -1.21 0.13; Mo(s) 0.49 -1.27 0.06; Mo(s) -0.48 1.37 0.02; Mo(s) 2.26 1.37 0.14; Mo(s) -3.27 1.44 0.02; Mo(s) -1.43 3.97 0.04"}, "doubts": ["Some of these results are doubtful; see the notes after them."], "notes_on_the_results": {"doubts": ["In DFT 2 of its 5 starts didn't stay whole, and the lowest of those became MoHCl* + 2 Cl*, so this minimum may be a high and short-lived one, whose energy is no guide to how strongly the face binds it."]}, "run_times": ["a search for a fragment's poses with the learned potential PET-MAD (69 atoms): 309 s on 16 vCPUs (AMD EPYC).", "relaxations with a learned potential, and not DFT (69 atoms): 17 s on one shared H100.", "rev-vdW-DF2 relaxation of a slab, 6 runs (64 to 69 atoms): 29 to 482 s each on 16 vCPUs (AMD EPYC, Intel Xeon).", "rev-vdW-DF2 single point on a slab, with a search for lower electronic states, 4 runs (64 to 69 atoms): 19 to 368 s each on 16 vCPUs (AMD EPYC, Intel Xeon).", "r²SCAN+rVV10 single point on a slab, with a search for lower electronic states, 2 runs (64 to 69 atoms): 123 to 132 s each on 16 vCPUs (AMD EPYC).", "optB88-vdW single point on a slab, with a search for lower electronic states, 2 runs (64 to 69 atoms): 37 to 178 s each on 16 vCPUs (AMD EPYC, Intel Xeon).", "RPBE single point on a slab, with a search for lower electronic states, 2 runs (64 to 69 atoms): 30 to 32 s each on 16 vCPUs (AMD EPYC).", "rev-vdW-DF2 force constants of an adsorbate by finite differences in the DFT code (69 atoms): 1,172 s on 16 vCPUs (Intel Xeon)."]}